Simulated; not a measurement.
{"formula": "Ag2SnGeBr6", "space_group": "R3", "property": "electric field gradients and quadrupole couplings", "method": {"name": "r²SCAN+rVV10", "program": "dft", "known_error": "In our tests on 74 crystals, 83 quadrupole couplings of various elements lay typically 10% from the measured ones, and within 25% four times in five, though small ones can be far off."}, "notes": ["The gradients are for atoms at rest. Vzz is the tensor's principal value of largest size. A coupling is the size of eQVzz/h, for the isotope's tabulated quadrupole moment Q (Stone, IAEA, INDC(NDS)-0833, 2021). A site's number counts its element's sites in the structure's order.", "Spin–orbit coupling is left out, which can move the gradients at and beside Sn. In our tests it moved some heavy elements' by next to nothing, and Bi's in Bi₂Se₃ by over half.", "The remaining notes are on the crystal's structure and ground state.", "r²SCAN+rVV10 puts Cu's and Ag's filled d levels too high, so such a compound's gap is typically 1 to 2 eV too narrow, and can close."], "caution": "Some of these results are doubtful; see the notes after them.", "values": {"sites": {"Ag1": {"Vzz_1e21_V_per_m2": 0.97, "asymmetry": 0.0}, "Ag2": {"Vzz_1e21_V_per_m2": 3.31, "asymmetry": 0.0}, "Sn": {"Vzz_1e21_V_per_m2": -4.64, "asymmetry": 0.0}, "Ge": {"Vzz_1e21_V_per_m2": -3.05, "asymmetry": 0.0, "isotope": "73Ge", "quadrupole_coupling_size_MHz": 14.4, "highest_NQR_line_MHz": 2.41}, "Br1": {"Vzz_1e21_V_per_m2": -16.7, "asymmetry": 0.74, "Vzz_axis": "at 81° to its shortest bond (to Ag)", "isotope": "79Br", "quadrupole_coupling_size_MHz": 124, "highest_NQR_line_MHz": 67.7}, "Br2": {"Vzz_1e21_V_per_m2": 20.2, "asymmetry": 0.83, "Vzz_axis": "towards a neighbouring Ge", "isotope": "79Br", "quadrupole_coupling_size_MHz": 151, "highest_NQR_line_MHz": 83.5}}}, "structure": {"cell": {"a": 7.273, "c": 19.848}, "sites": [["Ag", "3a", 0, 0, 0], ["Ag", "3a", 0, 0, 0.4842], ["Sn", "3a", 0, 0, 0.1812], ["Ge", "3a", 0, 0, 0.6692], ["Br", "9b", 0.0038, 0.3097, 0.0956], ["Br", "9b", 0.0224, 0.6299, 0.2612]], "relaxed_in": "r²SCAN+rVV10", "starting_structure": "a calculated one from the Alexandria database"}, "ground_state": {"method": "r²SCAN+rVV10", "program": "dft", "energy_above_hull_meV_per_atom": 37, "magnetic_order": "none"}, "notes_on_the_results": {"notes": ["By Löwdin's projections, Br1's p orbital along the axis of Vzz holds 1.92 electrons, and the two across it 1.75 each on average; Br2's p orbital along the axis of Vzz holds 1.62 electrons, and the two across it 1.87 each on average. These counts move charge from anions to cations, so they compare only between sites with like neighbours, and to about 0.03 electron. In our tests such counts followed large changes of a gradient, but not always those of about 10%.", "Where the asymmetry is near 1, Vzz's sign and axis say little."]}, "run_times": {"this_property": ["r²SCAN+rVV10 single point with electric field gradients (10 atoms, 5×5×5 k-mesh): 40 s on 4 vCPUs (Intel Xeon).", "r²SCAN+rVV10 single point (10 atoms, 5×5×5 k-mesh): 49 s on 4 vCPUs (Intel Xeon).", "Together these used 5.9 vCPU-minutes."]}}